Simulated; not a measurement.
{"material": "amorphous Ga₀.₆Al₀.₄O₁.₅ on 3C-SiC", "family": "amorphous insulators on silicon, germanium and other cubic channels", "design": {"channel": "3C-SiC", "host": "Ga", "guest": "Al", "share": 0.4, "nitrogen": 0}, "what": "one periodic stack of amorphous Ga₀.₆Al₀.₄O₁.₅ and 3C-SiC(001), with two interfaces", "formula": "Al16Ga24C60O80Si70", "method": "A stack is periodic, with two abrupt interfaces on 3C-SiC(001), and has no native oxide, interlayer, hydrogen or fixed charge. Both of the channel's faces end in Si. The insulator has just enough extra anions to take the electrons of the faces' cut bonds. The insulator was melted and quenched between the faces by the learned potential PET-MAD, with every mass set to 25 u, under restraints that keep the channel whole, its back bonds free of anions, the anions apart and the film unpolarised. Then r²SCAN relaxed it for up to about eight steps at one k-point, with the channel's inner planes held, and lined up the two sides by the potentials at their atoms. The insulator's edges are medians over 6 cells of the glass alone, which PET-MAD quenched and r²SCAN relaxed. They are from PBE0 with 1/ε∞ of exact exchange, in one snapshot of PET-MAD's zero-point and 300 K vibrations. The channel's edges are HSE06's at r²SCAN's lattice, with the valence edge raised as spin–orbit coupling raises r²SCAN's. The code is our DFT code, but for the channel's lattice and spin–orbit shift and the glass's ε∞, which are VASP's.", "check_against_measurements": {"summary": "This method failed its check, against internal photoemission from one group on 12 channels and photoemission from seven groups on silicon. Between channels, a change in the insulator's conduction edge over the channel's valence edge was 0.68 eV off (root mean square), where 0.5 was allowed and predicting no change gives 0.70. A change of insulator was 0.69 eV off for electrons, against 0.64, and 0.87 for holes, against 0.92. Without silica, both were about twice as far off as predicting no change. Against internal photoemission, the conduction edges of insulators other than silica lay 0.5 eV too low on silicon, on average, and 0.5 eV too high on germanium. Barriers for holes were 0.7 eV too high on average, and Al₂O₃'s and HfO₂'s on silicon 0.9 to 2.3 eV too high. Nine of the alloy channels weren't compared, SiGe among them. The channel's gap, which the barrier for electrons subtracts, is unchecked, as are the density, the permittivity and the bonds.", "properties": {}}, "caveats": ["The potential feels no long-range field, and it sets where the ions near the interface end up, and so the interface's dipole. Melting eight pairs again in r²SCAN moved their mean barriers by up to 0.7 eV, and the standard errors leave that out.", "A stack has a gap if r²SCAN gives it over 0.3 eV at its one k-point. The others are averaged in, and the mean is unsound if they are the majority.", "By our own rule, a cell is partly crystallised if its cations' strongest Bragg peak is over half a perfect crystal's. Glassy ones have 0.15 to 0.4 of it, and some lie between.", "The hybrid's gaps of these glasses can miss those of real films by about 2 eV either way. Silica's is 9.9 eV against a measured 8.9 (Afanas'ev and Stesmans, 2000)."], "this_stack": {"electron_barrier_ev": 0.063, "hole_barrier_ev": 3.099, "r2scan_gap_at_one_k_point_ev": 1.878}, "mean_of_all_stacks": {"electron_barrier_ev": 0.498, "hole_barrier_ev": 2.665, "percent_with_a_gap": 100.0}, "partly_crystallised": false, "strongest_bragg_peak_of_the_cations": 0.32, "mean_atom_of_the_channel_faces": {"bonds_to_insulator_anions": 2.05, "bonds_to_insulator_cations": 0.0, "bonds_along_the_face": 0.0, "share_with_under_four_bonds": 0.0}, "largest_force_left_ev_angstrom": 0.05, "quench_ps": 14.7, "structure_from_learned_potential": {"lattice_angstrom": [[8.708, 4.354, 0.0], [-4.354, 8.708, 0.0], [0.0, 0.0, 30.918]], "sites_fractional": [["Si", 0.0106, 0.9887, 0.4306], ["Si", 0.3019, 0.1076, 0.4186], ["Si", 0.1656, 0.3811, 0.4269], ["Si", 0.5134, 0.5208, 0.4263], ["Si", 0.4209, 0.8155, 0.4222], ["Si", 0.7085, 0.9071, 0.4187], ["Si", 0.5926, 0.201, 0.4216], ["Si", 0.8785, 0.292, 0.4185], ["Si", 0.7943, 0.598, 0.4159], ["Si", 0.0732, 0.6815, 0.4262], ["C", 0.2442, 0.2564, 0.387], ["C", 0.3531, 0.9528, 0.3864], ["C", 0.4492, 0.6574, 0.3883], ["C", 0.5421, 0.3581, 0.3898], ["C", 0.6478, 0.0542, 0.3859], ["C", 0.7501, 0.7537, 0.3844], ["C", 0.8433, 0.4462, 0.3838], ["C", 0.9475, 0.1411, 0.3886], ["C", 0.0542, 0.8433, 0.3913], ["C", 0.1442, 0.5424, 0.3909], ["Si", 0.0952, 0.1977, 0.3527], ["Si", 0.2001, 0.8973, 0.3533], ["Si", 0.2968, 0.5991, 0.3543], ["Si", 0.3959, 0.3052, 0.3531], ["Si", 0.5008, 0.0014, 0.3509], ["Si", 0.5988, 0.7021, 0.3509], ["Si", 0.6928, 0.3992, 0.3513], ["Si", 0.8011, 0.0989, 0.352], ["Si", 0.904, 0.8012, 0.3521], ["Si", 0.998, 0.497, 0.3516], ["C", 0.15, 0.05, 0.3169], ["C", 0.45, 0.15, 0.3169], ["C", 0.35, 0.45, 0.3169], ["C", 0.65, 0.55, 0.3169], ["C", 0.55, 0.85, 0.3169], ["C", 0.85, 0.95, 0.3169], ["C", 0.75, 0.25, 0.3169], ["C", 0.05, 0.35, 0.3169], ["C", 0.95, 0.65, 0.3169], ["C", 0.25, 0.75, 0.3169], ["Si", 0.0, 0.0, 0.2817], ["Si", 0.3, 0.1, 0.2817], ["Si", 0.2, 0.4, 0.2817], ["Si", 0.5, 0.5, 0.2817], ["Si", 0.4, 0.8, 0.2817], ["Si", 0.7, 0.9, 0.2817], ["Si", 0.6, 0.2, 0.2817], ["Si", 0.9, 0.3, 0.2817], ["Si", 0.8, 0.6, 0.2817], ["Si", 0.1, 0.7, 0.2817], ["C", 0.25, 0.25, 0.2465], ["C", 0.35, 0.95, 0.2465], ["C", 0.45, 0.65, 0.2465], ["C", 0.55, 0.35, 0.2465], ["C", 0.65, 0.05, 0.2465], ["C", 0.75, 0.75, 0.2465], ["C", 0.85, 0.45, 0.2465], ["C", 0.95, 0.15, 0.2465], ["C", 0.05, 0.85, 0.2465], ["C", 0.15, 0.55, 0.2465], ["Si", 0.1, 0.2, 0.2112], ["Si", 0.2, 0.9, 0.2112], ["Si", 0.3, 0.6, 0.2112], ["Si", 0.4, 0.3, 0.2112], ["Si", 0.5, 1.0, 0.2112], ["Si", 0.6, 0.7, 0.2112], ["Si", 0.7, 0.4, 0.2112], ["Si", 0.8, 0.1, 0.2112], ["Si", 0.9, 0.8, 0.2112], ["Si", 1.0, 0.5, 0.2112], ["C", 0.15, 0.05, 0.176], ["C", 0.45, 0.15, 0.176], ["C", 0.35, 0.45, 0.176], ["C", 0.65, 0.55, 0.176], ["C", 0.55, 0.85, 0.176], ["C", 0.85, 0.95, 0.176], ["C", 0.75, 0.25, 0.176], ["C", 0.05, 0.35, 0.176], ["C", 0.95, 0.65, 0.176], ["C", 0.25, 0.75, 0.176], ["Si", 0.0, 0.0, 0.1408], ["Si", 0.3, 0.1, 0.1408], ["Si", 0.2, 0.4, 0.1408], ["Si", 0.5, 0.5, 0.1408], ["Si", 0.4, 0.8, 0.1408], ["Si", 0.7, 0.9, 0.1408], ["Si", 0.6, 0.2, 0.1408], ["Si", 0.9, 0.3, 0.1408], ["Si", 0.8, 0.6, 0.1408], ["Si", 0.1, 0.7, 0.1408], ["C", 0.25, 0.25, 0.1056], ["C", 0.35, 0.95, 0.1056], ["C", 0.45, 0.65, 0.1056], ["C", 0.55, 0.35, 0.1056], ["C", 0.65, 0.05, 0.1056], ["C", 0.75, 0.75, 0.1056], ["C", 0.85, 0.45, 0.1056], ["C", 0.95, 0.15, 0.1056], ["C", 0.05, 0.85, 0.1056], ["C", 0.15, 0.55, 0.1056], ["Si", 0.1003, 0.2001, 0.0674], ["Si", 0.1994, 0.8993, 0.0703], ["Si", 0.3017, 0.5961, 0.0719], ["Si", 0.3966, 0.2959, 0.0688], ["Si", 0.4987, 0.9989, 0.0696], ["Si", 0.6009, 0.6989, 0.0715], ["Si", 0.6996, 0.4007, 0.0708], ["Si", 0.8022, 0.1031, 0.0695], ["Si", 0.8993, 0.8036, 0.0713], ["Si", 0.0007, 0.5015, 0.0709], ["C", 0.1457, 0.0431, 0.0307], ["C", 0.4428, 0.1444, 0.0313], ["C", 0.3503, 0.4499, 0.0355], ["C", 0.6496, 0.5515, 0.0362], ["C", 0.5535, 0.8459, 0.0363], ["C", 0.8511, 0.9512, 0.0343], ["C", 0.7511, 0.2545, 0.0346], ["C", 0.0539, 0.3577, 0.0333], ["C", 0.9484, 0.655, 0.0371], ["C", 0.2536, 0.7453, 0.0378], ["Si", 0.9952, 0.9792, 0.9948], ["Si", 0.3004, 0.059, 0.9933], ["Si", 0.2025, 0.4238, 0.997], ["Si", 0.5029, 0.4924, 0.0015], ["Si", 0.4083, 0.779, 0.0033], ["Si", 0.6986, 0.9036, 0.001], ["Si", 0.6003, 0.1992, 0.0004], ["Si", 0.8945, 0.3302, 0.9996], ["Si", 0.7961, 0.6131, 0.0024], ["Si", 0.1028, 0.698, 0.005], ["O", 0.0676, 0.2816, 0.8897], ["Al", 0.9655, 0.0399, 0.8165], ["O", 0.6132, 0.0837, 0.6687], ["O", 0.573, 0.7418, 0.6233], ["O", 0.4264, 0.5531, 0.4687], ["O", 0.5392, 0.7559, 0.5316], ["O", 0.9838, 0.3877, 0.7234], ["O", 0.739, 0.5827, 0.5797], ["O", 0.3062, 0.0112, 0.8006], ["O", 0.738, 0.3617, 0.7963], ["O", 0.2332, 0.3871, 0.4748], ["O", 0.3052, 0.229, 0.8635], ["Ga", 0.6229, 0.6113, 0.6655], ["Ga", 0.3364, 0.5889, 0.8638], ["Ga", 0.3846, 0.6205, 0.7401], ["O", 0.1206, 0.0096, 0.7294], ["O", 0.2681, 0.7474, 0.7668], ["O", 0.9937, 0.5423, 0.791], ["Al", 0.4373, 0.6047, 0.5222], ["Al", 0.5884, 0.3483, 0.759], ["O", 0.6353, 0.9742, 0.5827], ["Ga", 0.9151, 0.3664, 0.7803], ["O", 0.0904, 0.9535, 0.6315], ["Ga", 0.145, 0.5033, 0.5112], ["O", 0.7807, 0.0404, 0.8066], ["O", 0.8992, 0.135, 0.6782], ["Ga", 0.9494, 0.6959, 0.8254], ["Ga", 0.0831, 0.0721, 0.6773], ["Al", 0.6661, 0.773, 0.5737], ["O", 0.4651, 0.4685, 0.5547], ["Ga", 0.2009, 0.6054, 0.6007], ["O", 0.0459, 0.9057, 0.4807], ["Al", 0.4773, 0.9163, 0.508], ["O", 0.4541, 0.6375, 0.9763], ["O", 0.7166, 0.2768, 0.5718], ["O", 0.9189, 0.3658, 0.6218], ["O", 0.1539, 0.1623, 0.5832], ["O", 0.2555, 0.6865, 0.6482], ["O", 0.2706, 0.3594, 0.9547], ["Ga", 0.4055, 0.786, 0.6492], ["O", 0.7374, 0.2504, 0.4462], ["O", 0.8434, 0.4752, 0.9759], ["O", 0.0887, 0.874, 0.5569], ["O", 0.9191, 0.9936, 0.9465], ["Al", 0.9414, 0.9347, 0.5254], ["O", 0.6486, 0.0501, 0.9766], ["O", 0.0009, 0.2233, 0.8086], ["O", 0.7504, 0.2076, 0.886], ["O", 0.8393, 0.8622, 0.653], ["O", 0.8393, 0.9568, 0.4476], ["Al", 0.3635, 0.1716, 0.8131], ["Al", 0.1997, 0.8231, 0.508], ["O", 0.2454, 0.501, 0.7227], ["Al", 0.9043, 0.5154, 0.5868], ["O", 0.366, 0.9121, 0.9755], ["O", 0.9213, 0.6432, 0.4457], ["Al", 0.2123, 0.9828, 0.5858], ["Ga", 0.9201, 0.1713, 0.9075], ["O", 0.0658, 0.8295, 0.9739], ["O", 0.1938, 0.2321, 0.675], ["O", 0.572, 0.8529, 0.4452], ["Ga", 0.9835, 0.2534, 0.5699], ["Ga", 0.0715, 0.5569, 0.7357], ["O", 0.2571, 0.6479, 0.5417], ["Al", 0.8573, 0.7584, 0.7003], ["O", 0.2962, 0.7695, 0.8654], ["Ga", 0.3546, 0.8453, 0.8165], ["O", 0.9955, 0.0196, 0.8713], ["Al", 0.7702, 0.0086, 0.6815], ["Al", 0.1528, 0.3175, 0.8383], ["O", 0.5342, 0.8037, 0.7974], ["Ga", 0.6993, 0.1158, 0.5438], ["Ga", 0.9636, 0.831, 0.607], ["O", 0.0091, 0.3456, 0.4461], ["O", 0.2346, 0.1006, 0.9476], ["Ga", 0.615, 0.4285, 0.5827], ["O", 0.1475, 0.668, 0.4739], ["O", 0.5304, 0.527, 0.7676], ["O", 0.5178, 0.5659, 0.8565], ["O", 0.1981, 0.4255, 0.5935], ["O", 0.0252, 0.7325, 0.72], ["O", 0.898, 0.1052, 0.5406], ["O", 0.321, 0.9455, 0.539], ["Ga", 0.6971, 0.2042, 0.8321], ["O", 0.5982, 0.0467, 0.5016], ["O", 0.1611, 0.0724, 0.4436], ["Ga", 0.705, 0.8812, 0.7852], ["O", 0.9444, 0.2241, 0.9647], ["O", 0.7492, 0.757, 0.9761], ["O", 0.3452, 0.8357, 0.4695], ["O", 0.0106, 0.6471, 0.6056], ["O", 0.1436, 0.568, 0.976], ["O", 0.7876, 0.6001, 0.6911], ["Ga", 0.2615, 0.2769, 0.6188], ["Ga", 0.5132, 0.05, 0.6183], ["O", 0.199, 0.4884, 0.8464], ["O", 0.0113, 0.8669, 0.7983], ["O", 0.4436, 0.2269, 0.6216], ["O", 0.7038, 0.3175, 0.7107], ["O", 0.5553, 0.3484, 0.9765], ["O", 0.9621, 0.7087, 0.8828], ["O", 0.535, 0.2144, 0.8001], ["O", 0.5815, 0.4436, 0.6428], ["O", 0.7636, 0.893, 0.7279], ["O", 0.7661, 0.7073, 0.8058], ["Al", 0.1247, 0.8535, 0.7532], ["O", 0.2488, 0.2833, 0.7847], ["Ga", 0.2618, 0.3073, 0.7267], ["Ga", 0.9898, 0.8685, 0.9078], ["Ga", 0.5552, 0.2766, 0.6719], ["O", 0.9879, 0.4314, 0.5409], ["O", 0.4498, 0.2995, 0.7206], ["O", 0.3546, 0.9548, 0.6267], ["Ga", 0.8672, 0.3276, 0.6792], ["Al", 0.226, 0.2423, 0.9152], ["O", 0.4888, 0.7075, 0.699], ["Al", 0.5978, 0.6304, 0.8119], ["O", 0.6672, 0.5527, 0.4457], ["O", 0.8354, 0.8303, 0.5581], ["O", 0.4437, 0.1549, 0.4441]]}, "structure_after_r2scan": {"lattice_angstrom": [[8.708, 4.354, 0.0], [-4.354, 8.708, 0.0], [0.0, 0.0, 30.918]], "sites_fractional": [["Si", 0.0138, 0.9885, 0.4302], ["Si", 0.305, 0.1075, 0.4185], ["Si", 0.1681, 0.3794, 0.4251], ["Si", 0.5171, 0.5182, 0.4268], ["Si", 0.4241, 0.8153, 0.4216], ["Si", 0.7129, 0.9078, 0.4186], ["Si", 0.5955, 0.2006, 0.4215], ["Si", 0.8812, 0.2925, 0.4183], ["Si", 0.7975, 0.5984, 0.416], ["Si", 0.0758, 0.6817, 0.425], ["C", 0.2468, 0.2546, 0.3864], ["C", 0.3548, 0.9522, 0.3866], ["C", 0.4507, 0.6557, 0.3892], ["C", 0.5437, 0.3576, 0.3901], ["C", 0.6499, 0.0538, 0.386], ["C", 0.7518, 0.7539, 0.3847], ["C", 0.845, 0.4465, 0.3839], ["C", 0.9492, 0.1415, 0.3885], ["C", 0.0563, 0.8433, 0.3911], ["C", 0.1458, 0.5418, 0.3903], ["Si", 0.0963, 0.1976, 0.3525], ["Si", 0.2015, 0.8977, 0.3532], ["Si", 0.298, 0.5988, 0.3542], ["Si", 0.3975, 0.3049, 0.3529], ["Si", 0.5022, 0.0015, 0.3509], ["Si", 0.6, 0.7021, 0.3511], ["Si", 0.6942, 0.3998, 0.3514], ["Si", 0.8024, 0.0994, 0.3519], ["Si", 0.9048, 0.8012, 0.352], ["Si", 0.9986, 0.497, 0.3514], ["C", 0.15, 0.05, 0.3169], ["C", 0.45, 0.15, 0.3169], ["C", 0.35, 0.45, 0.3169], ["C", 0.65, 0.55, 0.3169], ["C", 0.55, 0.85, 0.3169], ["C", 0.85, 0.95, 0.3169], ["C", 0.75, 0.25, 0.3169], ["C", 0.05, 0.35, 0.3169], ["C", 0.95, 0.65, 0.3169], ["C", 0.25, 0.75, 0.3169], ["Si", 0.0, 0.0, 0.2817], ["Si", 0.3, 0.1, 0.2817], ["Si", 0.2, 0.4, 0.2817], ["Si", 0.5, 0.5, 0.2817], ["Si", 0.4, 0.8, 0.2817], ["Si", 0.7, 0.9, 0.2817], ["Si", 0.6, 0.2, 0.2817], ["Si", 0.9, 0.3, 0.2817], ["Si", 0.8, 0.6, 0.2817], ["Si", 0.1, 0.7, 0.2817], ["C", 0.25, 0.25, 0.2465], ["C", 0.35, 0.95, 0.2465], ["C", 0.45, 0.65, 0.2465], ["C", 0.55, 0.35, 0.2465], ["C", 0.65, 0.05, 0.2465], ["C", 0.75, 0.75, 0.2465], ["C", 0.85, 0.45, 0.2465], ["C", 0.95, 0.15, 0.2465], ["C", 0.05, 0.85, 0.2465], ["C", 0.15, 0.55, 0.2465], ["Si", 0.1, 0.2, 0.2112], ["Si", 0.2, 0.9, 0.2112], ["Si", 0.3, 0.6, 0.2112], ["Si", 0.4, 0.3, 0.2112], ["Si", 0.5, 1.0, 0.2112], ["Si", 0.6, 0.7, 0.2112], ["Si", 0.7, 0.4, 0.2112], ["Si", 0.8, 0.1, 0.2112], ["Si", 0.9, 0.8, 0.2112], ["Si", 1.0, 0.5, 0.2112], ["C", 0.15, 0.05, 0.176], ["C", 0.45, 0.15, 0.176], ["C", 0.35, 0.45, 0.176], ["C", 0.65, 0.55, 0.176], ["C", 0.55, 0.85, 0.176], ["C", 0.85, 0.95, 0.176], ["C", 0.75, 0.25, 0.176], ["C", 0.05, 0.35, 0.176], ["C", 0.95, 0.65, 0.176], ["C", 0.25, 0.75, 0.176], ["Si", 0.0, 0.0, 0.1408], ["Si", 0.3, 0.1, 0.1408], ["Si", 0.2, 0.4, 0.1408], ["Si", 0.5, 0.5, 0.1408], ["Si", 0.4, 0.8, 0.1408], ["Si", 0.7, 0.9, 0.1408], ["Si", 0.6, 0.2, 0.1408], ["Si", 0.9, 0.3, 0.1408], ["Si", 0.8, 0.6, 0.1408], ["Si", 0.1, 0.7, 0.1408], ["C", 0.25, 0.25, 0.1056], ["C", 0.35, 0.95, 0.1056], ["C", 0.45, 0.65, 0.1056], ["C", 0.55, 0.35, 0.1056], ["C", 0.65, 0.05, 0.1056], ["C", 0.75, 0.75, 0.1056], ["C", 0.85, 0.45, 0.1056], ["C", 0.95, 0.15, 0.1056], ["C", 0.05, 0.85, 0.1056], ["C", 0.15, 0.55, 0.1056], ["Si", 0.1005, 0.2, 0.0677], ["Si", 0.1995, 0.8988, 0.0704], ["Si", 0.3016, 0.5961, 0.072], ["Si", 0.3971, 0.2958, 0.069], ["Si", 0.4989, 0.9984, 0.0696], ["Si", 0.6012, 0.6985, 0.0715], ["Si", 0.7001, 0.4003, 0.0706], ["Si", 0.8024, 0.1027, 0.0696], ["Si", 0.8995, 0.8031, 0.0713], ["Si", 0.0012, 0.5013, 0.0709], ["C", 0.1461, 0.0431, 0.031], ["C", 0.4433, 0.1439, 0.0315], ["C", 0.3508, 0.4496, 0.0359], ["C", 0.6501, 0.551, 0.0362], ["C", 0.5536, 0.8453, 0.0364], ["C", 0.8515, 0.9509, 0.0344], ["C", 0.7522, 0.2536, 0.0345], ["C", 0.0547, 0.3572, 0.0336], ["C", 0.949, 0.6549, 0.0371], ["C", 0.2537, 0.7449, 0.0379], ["Si", 0.9957, 0.9807, 0.9954], ["Si", 0.3019, 0.0583, 0.9943], ["Si", 0.2037, 0.4228, 0.9977], ["Si", 0.503, 0.4921, 0.002], ["Si", 0.4085, 0.7783, 0.0036], ["Si", 0.6989, 0.9024, 0.0013], ["Si", 0.6009, 0.1985, 0.0008], ["Si", 0.8967, 0.3287, 1.0], ["Si", 0.7969, 0.6118, 0.0027], ["Si", 0.1039, 0.6964, 0.0053], ["O", 0.0833, 0.2767, 0.8888], ["Al", 0.9938, 0.0296, 0.8178], ["O", 0.6424, 0.0765, 0.6693], ["O", 0.6025, 0.7375, 0.6237], ["O", 0.4374, 0.541, 0.4716], ["O", 0.5563, 0.7519, 0.5317], ["O", 0.0123, 0.3792, 0.7227], ["O", 0.758, 0.577, 0.5784], ["O", 0.3423, 0.005, 0.8023], ["O", 0.7682, 0.3519, 0.796], ["O", 0.2398, 0.3844, 0.4726], ["O", 0.325, 0.223, 0.8652], ["Ga", 0.6507, 0.6067, 0.6659], ["Ga", 0.364, 0.5786, 0.8638], ["Ga", 0.414, 0.612, 0.7405], ["O", 0.1472, 0.9987, 0.7306], ["O", 0.2992, 0.7398, 0.7676], ["O", 0.0232, 0.5316, 0.7911], ["Al", 0.4487, 0.603, 0.5234], ["Al", 0.6177, 0.3412, 0.7594], ["O", 0.6615, 0.9693, 0.5829], ["Ga", 0.9444, 0.3563, 0.7795], ["O", 0.1195, 0.9424, 0.6326], ["Ga", 0.1534, 0.5065, 0.5066], ["O", 0.8095, 0.0301, 0.807], ["O", 0.9288, 0.1265, 0.6789], ["Ga", 0.9814, 0.6847, 0.8268], ["Ga", 0.1121, 0.0612, 0.6782], ["Al", 0.6871, 0.7691, 0.5727], ["O", 0.4689, 0.4852, 0.5635], ["Ga", 0.2231, 0.5906, 0.5988], ["O", 0.0538, 0.907, 0.4814], ["Al", 0.4943, 0.9105, 0.5057], ["O", 0.4541, 0.6369, 0.9766], ["O", 0.7183, 0.275, 0.5715], ["O", 0.9339, 0.3559, 0.6206], ["O", 0.1842, 0.1528, 0.5843], ["O", 0.2824, 0.675, 0.6454], ["O", 0.274, 0.3592, 0.9556], ["Ga", 0.4313, 0.7751, 0.6477], ["O", 0.7404, 0.2502, 0.4462], ["O", 0.8444, 0.4734, 0.9764], ["O", 0.1079, 0.8722, 0.5573], ["O", 0.9237, 0.9922, 0.946], ["Al", 0.9588, 0.9368, 0.5274], ["O", 0.6495, 0.0495, 0.9771], ["O", 0.0293, 0.2124, 0.8079], ["O", 0.7717, 0.1984, 0.8857], ["O", 0.8693, 0.8553, 0.6538], ["O", 0.8446, 0.9557, 0.4474], ["Al", 0.3909, 0.1673, 0.8154], ["Al", 0.2096, 0.8232, 0.5069], ["O", 0.2751, 0.4912, 0.724], ["Al", 0.9222, 0.5082, 0.5863], ["O", 0.3664, 0.9115, 0.976], ["O", 0.9255, 0.6423, 0.4456], ["Al", 0.2384, 0.9734, 0.5863], ["Ga", 0.9392, 0.1635, 0.9087], ["O", 0.0685, 0.8285, 0.9737], ["O", 0.2244, 0.2191, 0.677], ["O", 0.5755, 0.8556, 0.4458], ["Ga", 0.0223, 0.2523, 0.5708], ["Ga", 0.1004, 0.5464, 0.7355], ["O", 0.2655, 0.6397, 0.5404], ["Al", 0.8879, 0.7503, 0.7006], ["O", 0.3266, 0.7592, 0.8652], ["Ga", 0.387, 0.8377, 0.8172], ["O", 0.022, 0.0108, 0.8726], ["Al", 0.7991, 0.0004, 0.6821], ["Al", 0.1754, 0.3106, 0.8386], ["O", 0.5658, 0.7932, 0.7984], ["Ga", 0.7172, 0.1153, 0.5437], ["Ga", 0.9896, 0.8219, 0.6071], ["O", 0.0128, 0.3446, 0.4459], ["O", 0.2375, 0.0994, 0.9482], ["Ga", 0.6278, 0.429, 0.5834], ["O", 0.1521, 0.6708, 0.4729], ["O", 0.5614, 0.5201, 0.7675], ["O", 0.5445, 0.5529, 0.8562], ["O", 0.2034, 0.41, 0.6002], ["O", 0.0552, 0.7226, 0.7206], ["O", 0.9192, 0.1077, 0.5437], ["O", 0.34, 0.9375, 0.5388], ["Ga", 0.7247, 0.1952, 0.8316], ["O", 0.613, 0.0444, 0.5027], ["O", 0.1639, 0.0728, 0.4435], ["Ga", 0.7366, 0.8691, 0.7858], ["O", 0.9519, 0.2237, 0.9651], ["O", 0.7503, 0.756, 0.9765], ["O", 0.3536, 0.8298, 0.4698], ["O", 0.0319, 0.6375, 0.6054], ["O", 0.1444, 0.5663, 0.9764], ["O", 0.8162, 0.5935, 0.6909], ["Ga", 0.2899, 0.267, 0.6208], ["Ga", 0.5408, 0.0426, 0.6191], ["O", 0.2224, 0.4815, 0.8477], ["O", 0.0418, 0.8565, 0.7994], ["O", 0.4703, 0.2192, 0.6233], ["O", 0.7338, 0.3088, 0.7112], ["O", 0.5551, 0.3477, 0.977], ["O", 0.9863, 0.7046, 0.8839], ["O", 0.561, 0.2119, 0.8014], ["O", 0.6082, 0.4382, 0.6444], ["O", 0.7937, 0.8836, 0.7285], ["O", 0.7974, 0.6959, 0.8069], ["Al", 0.1538, 0.8425, 0.7541], ["O", 0.2767, 0.2765, 0.786], ["Ga", 0.2923, 0.2969, 0.7279], ["Ga", 0.0083, 0.8629, 0.9107], ["Ga", 0.5849, 0.2694, 0.6725], ["O", 0.0113, 0.4273, 0.5412], ["O", 0.48, 0.2913, 0.7216], ["O", 0.3822, 0.9464, 0.6268], ["Ga", 0.8951, 0.3187, 0.6786], ["Al", 0.2391, 0.2408, 0.9161], ["O", 0.5123, 0.6996, 0.6985], ["Al", 0.6286, 0.6202, 0.8127], ["O", 0.6707, 0.554, 0.4458], ["O", 0.8574, 0.8248, 0.5588], ["O", 0.4475, 0.1522, 0.4446]]}, "definitions": "The barrier for holes is the channel's valence edge less the insulator's, and that for electrons is the insulator's conduction edge less the channel's. By our own rule, the glass's valence edge passes over one filled level for every 20 anions, which in oxides usually puts it 0.2 to 0.7 eV under the highest, and with nitrogen can put it further. Its conduction edge passes over up to as many empty levels that are spread over fewer than ten atoms.", "run_times": ["r²SCAN and HSE06 on the channel's crystal in our DFT code (8 atoms): 9 s on 16 vCPUs (AMD EPYC).", "melt, quench and vibrations of the glass with PET-MAD, 6 runs (125 atoms): 1,431 to 3,516 s each on 4 vCPUs (AMD EPYC, Intel Xeon).", "r²SCAN relaxation of the glass in our DFT code, 6 runs (125 atoms): 185 to 654 s each on 16 vCPUs (AMD EPYC, Intel Xeon).", "levels of the glass in our DFT code, once with HSE06 and twice with dielectric-dependent PBE0, 6 runs (125 atoms): 289 to 630 s each on 16 vCPUs (AMD EPYC, Intel Xeon).", "melt and quench of the insulator on the channel with PET-MAD, 10 runs (250 atoms): 720 to 1,575 s each on 16 vCPUs (AMD EPYC, Intel Xeon).", "r²SCAN relaxation of the stack in our DFT code, 10 runs (250 atoms): 101 to 225 s each on 16 vCPUs (AMD EPYC, Intel Xeon)."]}